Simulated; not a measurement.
{"molecule": "WCl5(NHtBu)", "what": "How (tert-butylamido)pentachlorotungsten ionises, takes up an electron and breaks into ions, in the gas", "formula": "C4H10Cl5NW", "ligands": {"NHtBu": "tert-butylamido"}, "about": "Each species is calculated as one molecule in vacuum, in its lowest form found. Molecules are chosen to fill series, and some have never been made.", "series": ["The ions of WCl5X, in the gas", "Ions by the loss of Cl from WCl5X, in the gas", "Ions by the loss of X from WCl5X, in the gas"], "method": {"program": "PySCF 2.15.1, with density fitting. Our own code converges most of its orbitals, by direct minimisation, moves the atoms, and does some of its sums in a faster order.", "structures": "Relaxed in ωB97X-D3(BJ) and def2-TZVP (def2-SVP on C and H past 12 atoms), with core potentials beyond Kr, and with diffuse s and p functions for an anion. Differences of its forces gave the harmonic vibrations. Hirshfeld's charges and spins rest on spherical, spin-restricted Hartree–Fock atoms in their ground configurations, with fractional fillings.", "search": "A neutral's shapes, conformers and spins were searched with the learned potential OrbMol-v2, and then with DFT. Each ion was relaxed in its likely spins, first in def2-SVP, from the neutral's structure, from forms that the potential proposed and, with up to 8 atoms, from stretched and bent ones. It's the lowest form that any start reached, even if its bonds changed. Other isomers weren't searched for, and may lie lower.", "energies": "Differences of single points on those structures, with all electrons and scalar relativity (X2C), in x2c-TZVPPall with diffuse s, p and d functions (on H, x2c-TZVPall with a diffuse s). Each electronic state is the lowest found in ωB97X-D3(BJ), and the other methods start from it. Open shells are unrestricted, and so is a singlet where that was found to lower it. The main method is ωB97M-V, whose VV10 term is added after convergence, and B2GP-PLYP is a double hybrid. Each species has the spin that is lowest in ωB97M-V, unless all three other functionals put another lower. PBE0, and r²SCAN more so, tend to spread a hole or an extra electron too widely, which makes such ions too stable. An anion counts only if it holds its electron, in ωB97M-V and at its own structure, since the energy of one that doesn't depends on the basis.", "shared_terms": "Every method's value includes the same spin–orbit shift, from two-component X2C with Boettger's screening, in a split-valence basis, with 30% exact and 70% non-collinear Slater exchange, whose spin part is scaled where a transition metal's spin would otherwise change. In tests that scaling itself lowered a state by up to 0.14 eV (2% of an ionisation energy), and which states had it isn't recorded. The shift can also miss much of a degenerate level's lowering, which matters most in small radicals of heavy metals. Adiabatic values and thresholds are for 0 K, with the same unscaled zero-point energies. Vertical ones have none. An affinity is positive where the anion lies below the neutral.", "neutrals_whose_search_was_refined_in_PBE0-D3(BJ)_in_dft": ["WCl5(NHtBu)", "WCl5", "NHtBu"]}, "checks_against_measurements": ["On 24 measured vertical ionisation energies of transition metals' compounds (d⁰ and d¹⁰ halides and oxides, metallocenes and two carbonyls), ωB97M-V is off by a mean of 0.22 eV (2.3%), which passes the limit of 5% that was set beforehand, as do its trends. It had no case like this one, so this counts as unchecked.", "On 23 measured adiabatic ionisation energies of transition metals' compounds (small oxides, carbonyls, Cp compounds and three monofluorides), ωB97M-V is off by a mean of 0.22 eV (2.9%), which passes the limit of 5% that was set beforehand, as do its trends. It had no case like this one, so this counts as unchecked.", "On 36 measured adiabatic electron affinities of transition metals' compounds (mostly oxides and carbonyls, with only two halides), ωB97M-V is off by a mean of 0.20 eV (9.8%), which passes the limit of 12% that was set beforehand, as do its trends. It had no case like this one, so this counts as unchecked.", "On 14 measured vertical detachment energies (two thirds of them of metal halides' closed-shell anions), ωB97M-V is off by a mean of 0.13 eV (2.7%), but that is too few to judge. It gave no value for 1 more. Its mean signed error is -2.0%, and its largest is 0.22 eV. Its differences between related molecules are 17% off, and 5 of the 5 that are clearly not zero have the right sign. The other methods' mean errors are PBE0-D3(BJ) 11.1% on 14, r²SCAN-D4 15.0% on 14, B2GP-PLYP-D3(BJ) 5.4% on 14, CCSD(T) 1.2% on 14.", "On 16 measured thresholds of dissociative ionisation (of halomethanes, three hydrides and three carbonyls), ωB97M-V is off by a mean of 0.25 eV (2.1%), which passes the limit of 3% that was set beforehand, as do its trends. It had no case like this one, so this counts as unchecked.", "Vertical affinities and the other thresholds have no check of their own."], "check_of_the_search": "120 of these molecules, of up to 25 atoms, were drawn at random and calculated again from other starts, with twice the search. Of 63 main-group ones, 59 kept their ionisation energies and adiabatic affinity within 0.05 eV (about 0.5% of an ionisation energy), and in 1 a value changed by over 0.2 eV or only one search found the ion. Of 57 with a transition metal, 54 kept their ionisation energies and adiabatic affinity within 0.05 eV (about 0.5% of an ionisation energy), and in none a value changed by over 0.2 eV or only one search found the ion.", "check_in_a_second_code": "Psi4 1.11 repeated ωB97M-V's single points for 56 small molecules drawn at random, from its own first guess and with no search for the electronic state. Of 99 adiabatic ionisation energies and affinities, 88 agree within 0.02 eV (about 0.2% of an ionisation energy, or 1% of an affinity), and 9 differ by over 0.1 eV. In 8 of those Psi4's total energies are the higher, as they would be if it stopped in a higher state. The median difference is 0.3 meV. ", "doubts": ["Some of these results are doubtful; see the notes after them."], "ionisation": {"vertical_ionisation_energy": {"eV": {"ωB97M-V": 9.81, "PBE0-D3(BJ)": 9.49, "r²SCAN-D4": 9.26, "B2GP-PLYP-D3(BJ)": 9.75}, "agreement": "They agree on its sign, and span 0.55 eV (6% of ωB97M-V's).", "of_which_eV": {"spin–orbit": 0.0}}, "adiabatic_ionisation_energy": {"eV": {"ωB97M-V": 8.81, "PBE0-D3(BJ)": 8.63, "r²SCAN-D4": 8.52, "B2GP-PLYP-D3(BJ)": 8.84}, "agreement": "They agree on its sign, and span 0.32 eV (4% of ωB97M-V's).", "of_which_eV": {"zero-point": -0.01, "spin–orbit": 0.02}}, "the_ion's_relaxation_from_the_neutral's_structure_in_ωB97M-V_eV": -1.01, "the_orbital_that_is_emptied_in_ωB97M-V": {"percent_on": {"N 2p": 46, "Cl 3p": 33, "C 2p": 9, "W 5d": 9}, "rms_radius_Å": 2.1, "without_that_electron_it_is_a": "doublet"}}, "attachment": {"vertical_electron_affinity": {"eV": {"ωB97M-V": 3.71, "PBE0-D3(BJ)": 3.41, "r²SCAN-D4": 3.17, "B2GP-PLYP-D3(BJ)": 3.24}, "agreement": "They agree on its sign, and span 0.54 eV (15% of ωB97M-V's).", "of_which_eV": {"spin–orbit": 0.12}}, "adiabatic_electron_affinity": {"eV": {"ωB97M-V": 3.98, "PBE0-D3(BJ)": 3.64, "r²SCAN-D4": 3.44, "B2GP-PLYP-D3(BJ)": 3.5}, "agreement": "They agree on its sign, and span 0.54 eV (14% of ωB97M-V's).", "of_which_eV": {"zero-point": 0.02, "spin–orbit": 0.09}}, "anion's_vertical_detachment_energy": {"eV": {"ωB97M-V": 4.17, "PBE0-D3(BJ)": 3.81, "r²SCAN-D4": 3.55, "B2GP-PLYP-D3(BJ)": 3.62}, "agreement": "They agree on its sign, and span 0.62 eV (15% of ωB97M-V's).", "of_which_eV": {"spin–orbit": 0.09}}, "the_ion's_relaxation_from_the_neutral's_structure_in_ωB97M-V_eV": -0.27, "the_extra_electron's_orbital_in_the_relaxed_anion_in_ωB97M-V": {"percent_on": {"W 5d": 67, "Cl 3p": 26}, "rms_radius_Å": 1.7, "without_that_electron_it_is_a": "singlet"}}, "breaking": {"a_threshold_is": "The least energy that an electron has to bring, for two parts at rest in their lowest forms. An ion can appear later than that, since no barrier or rate of breaking is calculated, and attachment happens only at the molecule's resonances, which aren't calculated either. A negative threshold means that the step gives out energy. To break a bond into neutrals or an ion pair, an electron usually has to excite the molecule first, which can take several eV more than the energy given. Only the breaks that are listed were calculated, and another, such as one within a ligand or the loss of H2 or HX, may need less.", "breaks": [{"parts": [{"species": "WCl4(NHtBu)", "name": "(tert-butylamido)tetrachlorotungsten", "spins": {"WCl4(NHtBu)": "doublet", "WCl4(NHtBu)⁺": "singlet", "WCl4(NHtBu)⁻": "triplet"}, "in_ωB97M-V_eV": {"adiabatic ionisation energy": 8.07, "adiabatic electron affinity": 3.1}}, {"species": "Cl", "name": "chlorine atom", "spins": {"Cl": "doublet", "Cl⁺": "triplet", "Cl⁻": "singlet"}, "in_ωB97M-V_eV": {"adiabatic ionisation energy": 12.99, "adiabatic electron affinity": 3.59}}], "thresholds": [{"bond dissociation energy at 0 K": "WCl5(NHtBu) → WCl4(NHtBu) + Cl", "eV": {"ωB97M-V": 1.76, "PBE0-D3(BJ)": 2.01, "r²SCAN-D4": 2.26, "B2GP-PLYP-D3(BJ)": 2.2}, "agreement": "They agree on its sign, and span 0.50 eV (28% of ωB97M-V's).", "of_which_eV": {"zero-point": -0.03, "spin–orbit": -0.11}}, {"dissociative ionisation": "e⁻ + WCl5(NHtBu) → WCl4(NHtBu)⁺ + Cl + 2 e⁻", "eV": {"ωB97M-V": 9.84, "PBE0-D3(BJ)": 9.82, "r²SCAN-D4": 9.87, "B2GP-PLYP-D3(BJ)": 9.89}, "agreement": "They agree on its sign, and span 0.07 eV (1% of ωB97M-V's).", "of_which_eV": {"zero-point": -0.04, "spin–orbit": -0.07}, "dissociation_energy_of_WCl5(NHtBu)⁺_into_these_in_ωB97M-V_eV": 1.02}, {"dissociative ionisation": "e⁻ + WCl5(NHtBu) → WCl4(NHtBu) + Cl⁺ + 2 e⁻", "eV": {"ωB97M-V": 14.75, "PBE0-D3(BJ)": 14.98, "r²SCAN-D4": 15.28, "B2GP-PLYP-D3(BJ)": 15.09}, "agreement": "They agree on its sign, and span 0.53 eV (4% of ωB97M-V's).", "of_which_eV": {"zero-point": -0.03, "spin–orbit": -0.08}, "dissociation_energy_of_WCl5(NHtBu)⁺_into_these_in_ωB97M-V_eV": 5.94}, {"dissociative attachment": "e⁻ + WCl5(NHtBu) → WCl4(NHtBu)⁻ + Cl", "eV": {"ωB97M-V": -1.34, "PBE0-D3(BJ)": -0.82, "r²SCAN-D4": -0.42, "B2GP-PLYP-D3(BJ)": -0.58}, "agreement": "They agree on its sign, and span 0.92 eV (69% of ωB97M-V's).", "of_which_eV": {"zero-point": -0.06, "spin–orbit": -0.08}, "dissociation_energy_of_WCl5(NHtBu)⁻_into_these_in_ωB97M-V_eV": 2.64}, {"dissociative attachment": "e⁻ + WCl5(NHtBu) → WCl4(NHtBu) + Cl⁻", "eV": {"ωB97M-V": -1.82, "PBE0-D3(BJ)": -1.51, "r²SCAN-D4": -1.31, "B2GP-PLYP-D3(BJ)": -1.31}, "agreement": "They agree on its sign, and span 0.51 eV (28% of ωB97M-V's).", "of_which_eV": {"zero-point": -0.03, "spin–orbit": -0.07}, "dissociation_energy_of_WCl5(NHtBu)⁻_into_these_in_ωB97M-V_eV": 2.15}, {"ion pair": "e⁻ + WCl5(NHtBu) → WCl4(NHtBu)⁺ + Cl⁻ + e⁻", "eV": {"ωB97M-V": 6.25, "PBE0-D3(BJ)": 6.3, "r²SCAN-D4": 6.3, "B2GP-PLYP-D3(BJ)": 6.38}, "agreement": "They agree on its sign, and span 0.13 eV (2% of ωB97M-V's).", "of_which_eV": {"zero-point": -0.04, "spin–orbit": -0.03}}]}, {"parts": [{"species": "WCl5", "name": "tungsten pentachloride", "spins": {"WCl5": "doublet", "WCl5⁺": "singlet", "WCl5⁻": "triplet"}, "in_ωB97M-V_eV": {"adiabatic ionisation energy": 8.82, "adiabatic electron affinity": 3.58}}, {"species": "NHtBu", "name": "tert-butylaminyl radical", "spins": {"NHtBu": "doublet", "NHtBu⁺": "singlet", "NHtBu⁻": "singlet"}, "in_ωB97M-V_eV": {"adiabatic ionisation energy, to NHtBu⁺ (rearranged)": 4.91, "adiabatic electron affinity": 0.74}, "notes": ["NHtBu⁺ has 1 stretched or broken C–C bond (2.46 Å) and 1 new C–N contact at a bonding distance (1.47 Å).", "In the search's def2-SVP, the lowest form with the neutral's bonds is a triplet 4.4 eV higher, which may not be a minimum."]}], "thresholds": [{"bond dissociation energy at 0 K": "WCl5(NHtBu) → WCl5 + NHtBu", "eV": {"ωB97M-V": 2.0, "PBE0-D3(BJ)": 2.16, "r²SCAN-D4": 2.25, "B2GP-PLYP-D3(BJ)": 2.55}, "agreement": "They agree on its sign, and span 0.55 eV (27% of ωB97M-V's).", "of_which_eV": {"zero-point": -0.13, "spin–orbit": -0.1}}, {"dissociative ionisation": "e⁻ + WCl5(NHtBu) → WCl5⁺ + NHtBu + 2 e⁻", "eV": {"ωB97M-V": 10.82, "PBE0-D3(BJ)": 10.71, "r²SCAN-D4": 10.58, "B2GP-PLYP-D3(BJ)": 10.95}, "agreement": "They agree on its sign, and span 0.37 eV (3% of ωB97M-V's).", "of_which_eV": {"zero-point": -0.11, "spin–orbit": 0.01}, "dissociation_energy_of_WCl5(NHtBu)⁺_into_these_in_ωB97M-V_eV": 2.0}, {"dissociative ionisation": "e⁻ + WCl5(NHtBu) → WCl5 + NHtBu⁺ (rearranged) + 2 e⁻", "eV": {"ωB97M-V": 6.91, "PBE0-D3(BJ)": 7.11, "r²SCAN-D4": 7.28, "B2GP-PLYP-D3(BJ)": 7.47}, "agreement": "They agree on its sign, and span 0.56 eV (8% of ωB97M-V's).", "of_which_eV": {"zero-point": -0.02, "spin–orbit": -0.1}, "dissociation_energy_of_WCl5(NHtBu)⁺_into_these_in_ωB97M-V_eV": -1.91}, {"dissociative attachment": "e⁻ + WCl5(NHtBu) → WCl5⁻ + NHtBu", "eV": {"ωB97M-V": -1.58, "PBE0-D3(BJ)": -1.14, "r²SCAN-D4": -0.88, "B2GP-PLYP-D3(BJ)": -0.72}, "agreement": "They agree on its sign, and span 0.86 eV (54% of ωB97M-V's).", "of_which_eV": {"zero-point": -0.15, "spin–orbit": -0.03}, "dissociation_energy_of_WCl5(NHtBu)⁻_into_these_in_ωB97M-V_eV": 2.4}, {"dissociative attachment": "e⁻ + WCl5(NHtBu) → WCl5 + NHtBu⁻", "eV": {"ωB97M-V": 1.26, "PBE0-D3(BJ)": 1.55, "r²SCAN-D4": 1.61, "B2GP-PLYP-D3(BJ)": 1.82}, "agreement": "They agree on its sign, and span 0.56 eV (44% of ωB97M-V's).", "of_which_eV": {"zero-point": -0.19, "spin–orbit": -0.1}, "dissociation_energy_of_WCl5(NHtBu)⁻_into_these_in_ωB97M-V_eV": 5.24}, {"ion pair": "e⁻ + WCl5(NHtBu) → WCl5⁻ + NHtBu⁺ (rearranged) + e⁻", "eV": {"ωB97M-V": 3.33, "PBE0-D3(BJ)": 3.81, "r²SCAN-D4": 4.16, "B2GP-PLYP-D3(BJ)": 4.2}, "agreement": "They agree on its sign, and span 0.87 eV (26% of ωB97M-V's).", "of_which_eV": {"zero-point": -0.04, "spin–orbit": -0.03}}]}], "notes": ["In ωB97M-V the lowest dissociative ionisation here is e⁻ + WCl5(NHtBu) → WCl5 + NHtBu⁺ (rearranged) + 2 e⁻, at 6.91 eV. It's the lowest in the other methods too.", "Of the thresholds given, the lowest whose ion keeps its own bonds is e⁻ + WCl5(NHtBu) → WCl4(NHtBu)⁺ + Cl + 2 e⁻, at 9.84 eV.", "In ωB97M-V the form found of WCl5(NHtBu)⁺ lies 1.91 eV above WCl5 and NHtBu⁺ (rearranged), so it's at best metastable, and a loose complex of those would be lower.", "In ωB97M-V the lowest dissociative attachment here is e⁻ + WCl5(NHtBu) → WCl4(NHtBu) + Cl⁻, at -1.82 eV. It's the lowest in the other methods too."]}, "structures": [{"species": "WCl5(NHtBu)", "spin": "singlet", "in_ωB97X-D3(BJ)": {"parts": [{"part": "W", "count": 1, "Hirshfeld_charge_e": 0.59}, {"part": "Cl", "count": 1, "distances_Å": {"W–Cl": 2.27}, "Hirshfeld_charge_e": -0.06}, {"part": "Cl", "count": 4, "distances_Å": {"W–Cl": 2.306}, "Hirshfeld_charge_e": -0.15}, {"part": "NHtBu", "count": 1, "distances_Å": {"W–N": 1.916}, "Hirshfeld_charge_e": 0.08}], "angles_degrees": {"Cl–W–Cl": [86, 88, 92, 93, 98, 170, 174], "Cl–W–N": [82, 92, 94, 170]}, "zero_point_energy_eV": 3.983, "atoms_Å": "W 0.000 0.000 0.000; Cl -1.540 0.151 -1.661; Cl -1.344 1.382 1.265; Cl -0.970 -1.746 1.163; Cl 1.696 -0.004 1.573; Cl 1.052 -1.637 -1.248; C -0.304 3.307 -1.660; C 0.969 2.470 -1.814; C 2.195 3.373 -1.616; C 1.052 1.782 -3.181; N 1.034 1.434 -0.738; H -0.356 3.752 -0.655; H -0.291 4.120 -2.402; H -1.212 2.714 -1.820; H 2.169 3.859 -0.627; H 3.129 2.796 -1.705; H 2.212 4.163 -2.381; H 0.191 1.127 -3.362; H 1.968 1.176 -3.254; H 1.076 2.548 -3.972; H 1.913 1.538 -0.243"}}, {"species": "WCl5(NHtBu)⁺", "spin": "doublet", "⟨S²⟩_in_ωB97M-V": 0.76, "starts_relaxed": {"by the learned potential": 24, "by DFT": 2}, "in_ωB97X-D3(BJ)": {"parts": [{"part": "W", "count": 1, "Hirshfeld_charge_e": 0.61, "Hirshfeld_spin": -0.01}, {"part": "Cl", "count": 2, "distances_Å": {"W–Cl": 2.245}, "Hirshfeld_charge_e": 0.0, "Hirshfeld_spin": 0.02}, {"part": "Cl", "count": 1, "distances_Å": {"W–Cl": 2.198}, "Hirshfeld_charge_e": 0.06, "Hirshfeld_spin": -0.02}, {"part": "Cl", "count": 2, "distances_Å": {"W–Cl": 2.262}, "Hirshfeld_charge_e": -0.03, "Hirshfeld_spin": 0.03}, {"part": "NHtBu", "count": 1, "distances_Å": {"W–N": 2.203}, "Hirshfeld_charge_e": 0.37, "Hirshfeld_spin": 0.91}], "angles_degrees": {"Cl–W–Cl": [89, 90, 96, 97, 98, 166, 167], "Cl–W–N": [80, 81, 86, 87, 174]}, "zero_point_energy_eV": 3.975, "atoms_Å": "W 0.000 0.000 0.000; Cl -1.418 0.113 -1.737; Cl -1.010 1.764 0.937; Cl -1.045 -1.585 1.109; Cl 1.697 0.219 1.480; Cl 1.303 -1.394 -1.224; C -0.203 3.376 -1.820; C 1.111 2.613 -1.974; C 2.313 3.537 -1.706; C 1.234 1.990 -3.394; N 1.235 1.473 -1.078; H -0.267 3.860 -0.836; H -0.233 4.167 -2.583; H -1.084 2.740 -1.967; H 2.281 3.938 -0.682; H 3.269 3.010 -1.856; H 2.281 4.383 -2.408; H 0.383 1.332 -3.617; H 2.170 1.423 -3.508; H 1.242 2.818 -4.119; H 2.220 1.209 -1.018"}}, {"species": "WCl5(NHtBu)⁻", "spin": "doublet", "⟨S²⟩_in_ωB97M-V": 0.76, "starts_relaxed": {"by the learned potential": 24, "by DFT": 2}, "in_ωB97X-D3(BJ)": {"parts": [{"part": "W", "count": 1, "Hirshfeld_charge_e": 0.48, "Hirshfeld_spin": 0.81}, {"part": "Cl", "count": 1, "distances_Å": {"W–Cl": 2.353}, "Hirshfeld_charge_e": -0.22, "Hirshfeld_spin": 0.07}, {"part": "Cl", "count": 2, "distances_Å": {"W–Cl": 2.342}, "Hirshfeld_charge_e": -0.23, "Hirshfeld_spin": 0.0}, {"part": "Cl", "count": 1, "distances_Å": {"W–Cl": 2.409}, "Hirshfeld_charge_e": -0.35, "Hirshfeld_spin": 0.07}, {"part": "Cl", "count": 1, "distances_Å": {"W–Cl": 2.36}, "Hirshfeld_charge_e": -0.26, "Hirshfeld_spin": 0.04}, {"part": "NHtBu", "count": 1, "distances_Å": {"W–N": 1.929}, "Hirshfeld_charge_e": -0.18, "Hirshfeld_spin": 0.01}], "angles_degrees": {"Cl–W–Cl": [87, 89, 90, 91, 173, 179], "Cl–W–N": [85, 93, 95, 175]}, "zero_point_energy_eV": 3.959, "atoms_Å": "W 0.000 0.000 0.000; Cl -1.679 0.093 -1.647; Cl -1.060 1.764 1.118; Cl -1.358 -1.475 1.336; Cl 1.700 -0.084 1.635; Cl 0.835 -1.928 -1.037; C 0.142 2.996 -2.189; C 1.274 1.960 -2.181; C 2.626 2.689 -2.203; C 1.182 1.025 -3.395; N 1.215 1.169 -0.937; H 0.210 3.642 -1.300; H 0.211 3.625 -3.093; H -0.838 2.504 -2.172; H 2.723 3.357 -1.331; H 3.459 1.966 -2.185; H 2.724 3.300 -3.115; H 0.226 0.488 -3.400; H 1.990 0.278 -3.361; H 1.272 1.605 -4.329; H 2.081 1.267 -0.416"}}], "notes_on_the_results": {"doubts": ["ωB97M-V lies 0.51 eV outside the other functionals' range for e⁻ + WCl5(NHtBu) → WCl4(NHtBu)⁻ + Cl (and over 0.3 eV for the vertical electron affinity, the adiabatic electron affinity, the anion's vertical detachment energy and 3 more thresholds), so the main value is unsure. In smaller compounds of transition metals where it did so, CCSD(T) usually lay towards the others."]}, "run_times": ["ωB97X-D3(BJ) relaxations of a neutral species, with its vibrations, and its single points in four functionals and with spin–orbit coupling, and its ions at that structure, its Hartree–Fock orbitals and its dipole in small fields, in PySCF, 2 runs (20 to 21 atoms): 3,158 to 3,401 s each on 16 vCPUs (AMD EPYC, Intel Xeon).", "search over the ions' shapes, conformers and spins, with the learned potential OrbMol-v2, 4 runs (6 to 21 atoms): 30 to 227 s each on 4 vCPUs (AMD EPYC, Intel Xeon).", "ωB97X-D3(BJ) relaxations of a cation, with its vibrations, and its single points in four functionals and with spin–orbit coupling, in PySCF, 2 runs (20 to 21 atoms): 1,927 to 4,071 s each on 16 vCPUs (AMD EPYC).", "ωB97X-D3(BJ) relaxations of an anion, with its vibrations, and its single points in four functionals and with spin–orbit coupling, in PySCF, 2 runs (20 to 21 atoms): 2,775 to 4,180 s each on 16 vCPUs (AMD EPYC).", "search over shapes, conformers and spins, with the learned potential OrbMol-v2 (20 atoms): 86 s on 4 vCPUs (AMD EPYC).", "ωB97X-D3(BJ) relaxations of a neutral species, with its vibrations, and its single points in four functionals and with spin–orbit coupling, and its ions at that structure, its Hartree–Fock orbitals and its dipole in small fields, in PySCF, 2 runs (1 to 15 atoms): 20 to 925 s each on 4 vCPUs (AMD EPYC).", "ωB97X-D3(BJ) relaxations of a cation, with its vibrations, and its single points in four functionals and with spin–orbit coupling, in PySCF, 2 runs (1 to 15 atoms): 14 to 662 s each on 4 vCPUs (AMD EPYC).", "ωB97X-D3(BJ) relaxations of an anion, with its vibrations, and its single points in four functionals and with spin–orbit coupling, in PySCF, 2 runs (1 to 15 atoms): 13 to 408 s each on 4 vCPUs (AMD EPYC).", "ωB97X-D3(BJ) relaxations of a neutral species, with its vibrations, and its single points in four functionals and with spin–orbit coupling, and its ions at that structure, its Hartree–Fock orbitals and its dipole in small fields, in PySCF (6 atoms): 1,777 s on 8 vCPUs (AMD EPYC).", "ωB97X-D3(BJ) relaxations of a cation, with its vibrations, and its single points in four functionals and with spin–orbit coupling, in PySCF (6 atoms): 1,019 s on 8 vCPUs (AMD EPYC).", "ωB97X-D3(BJ) relaxations of an anion, with its vibrations, and its single points in four functionals and with spin–orbit coupling, in PySCF (6 atoms): 2,728 s on 8 vCPUs (AMD EPYC)."]}